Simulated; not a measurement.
{"material": "amorphous Ge₃₂Te₆₀Se₈", "nominal_atomic_percent": {"Ge": 32.0, "Se": 8.0, "Te": 60.0}, "how_its_cells_were_made": "A learned potential (a NEP) cooled 6 melts of about 100 atoms (starting temperature 1200 K) at 0.7 K/ps, under 0.3 GPa, and another, PET-MAD, annealed them. VASP, in r²SCAN+rVV10 without spin, then relaxed each glass's atoms and volume at 0 K. The melts were cooled under a load, which was chosen to bring six trial glasses near their measured densities. So fast a quench leaves more disorder than a real glass has, and the composition may really crystallise or unmix.", "cell": "Number 3 of 6. One cell's values scatter about the glass's.", "atoms_in_the_cell": {"Ge": 32, "Se": 8, "Te": 60}, "structure": {"method": "A learned potential's quench, last relaxed in r²SCAN+rVV10 by our DFT code.", "cubic_cell_side_angstrom": 14.882, "positions_angstrom": {"Ge": [[13.82, 13.73, 13.96], [5.5, 5.52, 13.0], [7.04, 3.75, 7.26], [13.06, 11.62, 10.7], [14.54, 6.97, 9.92], [6.48, 9.8, 6.54], [8.5, 7.5, 10.42], [9.12, 13.56, 1.17], [9.29, 7.88, 3.03], [9.6, 1.97, 5.43], [13.85, 4.11, 12.8], [14.72, 12.76, 8.35], [3.84, 2.4, 5.83], [12.69, 7.06, 1.53], [12.47, 4.58, 6.96], [14.58, 8.36, 13.28], [2.93, 9.39, 5.92], [4.22, 6.18, 4.8], [4.7, 1.98, 9.91], [10.0, 5.68, 7.89], [8.64, 13.49, 10.57], [2.19, 0.29, 0.12], [1.9, 4.51, 8.31], [8.6, 1.47, 2.85], [1.26, 7.8, 6.93], [3.47, 8.37, 14.53], [12.86, 0.94, 6.85], [4.4, 2.28, 1.45], [2.82, 14.39, 3.73], [10.59, 11.97, 8.19], [12.72, 7.04, 5.14], [5.56, 9.21, 2.77]], "Se": [[10.74, 13.93, 9.57], [4.79, 7.81, 6.67], [4.71, 4.3, 7.06], [6.72, 10.67, 4.17], [7.59, 14.13, 2.93], [8.9, 7.85, 7.26], [13.94, 0.19, 8.79], [2.06, 7.07, 9.05]], "Te": [[3.36, 10.78, 9.34], [0.81, 11.18, 4.71], [8.63, 12.35, 6.6], [6.88, 6.96, 2.71], [4.29, 11.59, 6.82], [7.16, 1.17, 7.7], [2.66, 11.93, 2.78], [6.8, 3.38, 1.69], [11.82, 2.21, 3.7], [4.48, 14.5, 1.24], [14.66, 5.38, 1.68], [11.2, 6.61, 10.45], [7.38, 12.81, 14.28], [7.63, 3.92, 14.01], [6.84, 12.56, 8.88], [10.91, 10.06, 9.92], [12.77, 0.88, 12.73], [0.6, 0.61, 2.29], [11.99, 14.22, 4.98], [5.71, 0.65, 5.38], [2.68, 2.78, 14.35], [0.17, 9.87, 11.19], [10.5, 8.7, 5.36], [1.44, 13.36, 13.34], [4.6, 12.84, 11.0], [12.12, 7.96, 14.03], [8.59, 4.51, 5.32], [5.21, 10.19, 0.37], [10.56, 5.74, 2.21], [8.81, 11.47, 12.33], [14.06, 2.78, 5.35], [4.25, 6.02, 0.51], [3.66, 8.14, 11.94], [13.67, 13.47, 1.69], [6.14, 9.48, 11.72], [11.36, 4.15, 11.79], [8.21, 0.95, 11.6], [10.83, 11.72, 1.98], [1.09, 9.12, 0.45], [3.17, 14.72, 9.26], [13.67, 8.43, 7.34], [5.53, 0.77, 12.23], [10.16, 0.98, 0.71], [12.25, 11.84, 13.24], [1.21, 13.7, 5.99], [14.15, 4.29, 9.05], [7.91, 4.78, 9.55], [13.3, 3.38, 0.39], [1.79, 1.63, 7.26], [13.11, 9.01, 3.21], [7.58, 7.39, 13.05], [3.16, 8.42, 3.43], [0.44, 2.1, 11.83], [2.8, 3.78, 10.83], [2.95, 3.17, 3.47], [12.67, 11.94, 6.61], [9.15, 9.7, 1.15], [1.39, 5.83, 5.27], [0.78, 6.09, 12.48], [10.98, 2.45, 7.9]]}}, "density": {"method": "The volume that VASP's r²SCAN+rVV10 gave after the learned potential's quench.", "known_error": "It was about 4% under the measured density in 32 chalcogenide glasses and films.", "g_per_cm3": 5.35}, "thermal_conductivity": {"method": "Calculated by the harmonic theory of Allen and Feldman, in r²SCAN+rVV10 without spin, by our plane-wave PAW DFT code. That relaxed the cell's atoms again at its volume, to 0.003 eV/Å, and found its force constants by perturbation theory, at 300 eV and Γ. They were interpolated to 4×4×4 wavevectors. The long-ranged forces of the Born charges are left out in this cell, where the filled and empty levels at that k-point, which may be a defect's, lie within 0.5 eV, and the levels there are smeared by 0.05 eV. A mode's diffusivity sums its couplings to the others by the heat flux, and we gave that sum's delta function a Gaussian's standard deviation of 0.3 meV, which is four spacings of the lower half of the modes. The modes have Bose–Einstein statistics, and the structure is frozen at every temperature. Anharmonicity, the long free paths of sound waves, any electrons' heat and a film's interfaces are left out.", "known_error": "It usually reads low, and it failed its check on changes. For about 35 chalcogenide glasses and films at room temperature, it gave a median of about 0.75 of the measured value, and 0.6 to 1.15 for eight in ten. Most bulk selenides read about 0.7, as did Ge₂Sb₂Te₅, the best-measured film, while one laboratory's films and two Te-rich glasses mostly read high. It followed the changes among bulk Ge–Ga–Se glasses, but among like tellurides it did worse than assuming none. Other temperatures are unchecked, and many such glasses soften or crystallise below 600 K.", "at_300_k_w_per_m_k": 0.128, "along_x_y_and_z_at_300_k_w_per_m_k": [0.136, 0.126, 0.123], "by_temperature_w_per_m_k": {"100 K": 0.121, "150 K": 0.125, "200 K": 0.127, "250 K": 0.128, "300 K": 0.128, "400 K": 0.129, "500 K": 0.129, "600 K": 0.129}}, "run_times": ["r²SCAN+rVV10 relaxation, perturbation theory and Allen–Feldman sums in our DFT code (100 atoms): 2,921 s on 16 vCPUs (AMD EPYC)."]}